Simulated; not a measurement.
{"formula": "SrIn2P2", "space_group": "R-3m", "property": "relaxed structure and formation energy", "method": {"name": "r²SCAN+rVV10", "program": "dft", "known_error": "On compounds with a large volume per atom in our tests, it missed measured formation enthalpies by 0.06 eV per atom and volumes by 1.7% on average. Its competing phases and elements may have used one too. Put on one zero, their energies agreed within 0.13 meV per atom in nine of ten, but about one magnetic run in fifty ended in another state."}, "notes": ["A learned potential took the relaxation's first steps, and DFT finished it. No distortion of lower symmetry was looked for, except any that an order of spins or orbitals brings, so the crystal may be unstable against one.", "The hull is built from a list of measured and predicted phases of these elements, in the same method. Most of those were relaxed by a learned potential and then loosely by DFT, which in a few left the potential's cell as it was.", "The formation energy is relative to fcc Sr (ferromagnetic in r²SCAN+rVV10, unlike the real metal; the moments lower that metal by about 8 meV per Sr atom), fcc In and black P (measured enthalpies usually start from red P or else from white P, which lies higher)."], "caution": "Some of these results are doubtful; see the notes after them.", "values": {"formation_energy_eV_per_atom": -0.778, "energy_above_hull_meV_per_atom": 0, "cohesive_energy_eV_per_atom": 3.64, "band_gap_eV": 0.7, "gap_is_direct": true, "least_direct_gap_eV": 0.7, "density_g_per_cm3": 4.83, "volume_Å3_per_atom": 26.1, "magnetic_order": "none", "dimensions_of_bonding": 3, "is_polar": false, "nearest_neighbours_Å": {"In–P": 2.63, "Sr–P": 3.06}, "neighbours": {"Sr": "6 P at 3.06 Å [SrP₆ octahedron, angles 84 to 96°]", "In": "3 P at 2.63 Å and 1 In at 2.77 Å [InP₃, with angles of 103°]", "P": "3 In at 2.63 Å and 3 Sr at 3.06 Å"}, "shortest_distances_of_other_pairs_Å": {"Sr–In": 3.88}, "lowest_mixture_of_other_formulas": [{"formula": "Sr3In2P4", "space_group": "Pnnm", "share_of_atoms": 0.6, "formation_energy_eV_per_atom": -1.025, "structure_is_from": "the Materials Project"}, {"formula": "InP", "space_group": "F-43m", "share_of_atoms": 0.267, "formation_energy_eV_per_atom": -0.353, "structure_is_from": "the Materials Project"}, {"formula": "In", "share_of_atoms": 0.133}], "energy_above_that_mixture_meV_per_atom": -69}, "measured": ["Measured on SrIn2P2 (P63/mmc): volume 25.86 Å³/atom (90 K, diffraction)."], "structure": {"cell": {"a": 4.111, "c": 26.749}, "sites": [["Sr", "3a", 0, 0, 0], ["In", "6c", 0, 0, 0.4481], ["P", "6c", 0, 0, 0.2609]], "relaxed_in": "r²SCAN+rVV10", "before_relaxation": {"source": "a calculated one from the Alexandria database", "space_group": "R-3m", "cell": {"a": 4.155, "c": 26.987}, "sites": [["Sr", "3a", 0, 0, 0], ["In", "6c", 0, 0, 0.4478], ["P", "6c", 0, 0, 0.2612]]}}, "notes_on_the_results": {"notes": ["With a gap as narrow as this crystal's, r²SCAN+rVV10 can put the wrong valley lowest, as it does in Ge.", "Through its 6 P, Sr shares edges with 6 Sr and 6 In, and corners with 6 In. Through its 3 P, In shares edges with 3 Sr, and corners with 3 Sr and 6 In (In–P–In 103°).", "Another structure of this formula, a measured one (COD 2017324) in space group P6_3/mmc, lies 3 meV per atom below the crystal, which counts as a tie, and has nearly the same volume.", "No moments survive from a start with parallel spins.", "The band gap is direct, at the zone-boundary point k = (0, 0, 1.5). Here k is in the reciprocal axes of the conventional cell.", "At its size, the gap in r²SCAN+rVV10 is typically 20 to 40% too narrow, by our tests, and can be under half the real one."]}, "run_times": {"relaxation_and_ground_state": ["The learned potential PET-MAD, first guess at the structure, which DFT may not use (5 atoms): 10 s on 4 vCPUs (Intel Xeon).", "r²SCAN+rVV10 single point, 2 runs (5 atoms): 7 s (100 k-points, spin-polarised) and 9 s (392 k-points) on 4 vCPUs (AMD EPYC).", "r²SCAN+rVV10 relaxation (5 atoms, 100 k-points, 6 steps): 12 s on 4 vCPUs (AMD EPYC).", "r²SCAN+rVV10 single point with band energies, 2 runs (5 atoms, 242 k-points): 7 s (bands at 3 k-points) and 10 s (bands at 104 k-points) on 4 vCPUs (AMD EPYC).", "Together these used 3.7 vCPU-minutes."]}}